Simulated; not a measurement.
{"formula": "C12H10Br2FeN2O6", "space_group": "P2_1/c", "property": "relaxed structure and formation energy", "method": {"name": "r²SCAN+rVV10", "program": "dft", "known_error": "On molecular and organic crystals with hydrogen in our tests, none with a Hubbard U, it put 14 formation energies 0.1 eV per atom below their measured enthalpies, and made volumes 5% too small, on average. Its competing phases and elements may have used one too. Put on one zero, their energies agreed within 0.13 meV per atom in nine of ten, but about one magnetic run in fifty ended in another state."}, "notes": ["The hull is built from a list of measured and predicted phases of these elements, in the same method. Most of those were relaxed by a learned potential and then loosely by DFT, which in a few left the potential's cell as it was.", "In our tests the cohesive energies of 22 transition metals missed by 0.4 eV per atom on average, and a compound carries its elements' errors in proportion.", "The formation energy leaves out zero-point energy, which matters with so much hydrogen.", "An organic compound can lie far above the hull and still keep, since its bonds change only over high barriers.", "The groups are judged by their atoms' distances, and leave out bonds to metals.", "A label such as H1 counts that element's sites, in the structure's order.", "Our list of phases has no other structure of this formula, so none was compared.", "Without a U, the gap in r²SCAN+rVV10 of a compound with moments on an open d shell can be several times too narrow.", "r²SCAN+rVV10 can choose the wrong magnetic order, or give one to a crystal that really has none."], "caution": "Some of these results are doubtful; see the notes after them.", "values": {"formation_energy_eV_per_atom": -0.428, "energy_above_hull_meV_per_atom": 238, "cohesive_energy_eV_per_atom": 4.99, "band_gap_eV": 0.9, "gap_is_direct": true, "least_direct_gap_eV": 0.9, "density_g_per_cm3": 2.35, "volume_Å3_per_atom": 10.55, "magnetic_order": "ferromagnetic", "kind_of_order_is_decided_in_this_method": false, "net_moment_μB_per_formula_unit": 4.0, "covalent_groups_of_non_metals_per_formula_unit": {"C6H3BrNO2": 2, "H2O": 2}, "dimensions_of_bonding": 2, "is_polar": false, "nearest_neighbours_Å": {"H–O": 0.98, "H–C": 1.08, "C–O": 1.26, "N–C": 1.34, "C–C": 1.38, "C–Br": 1.89, "Fe–O": 2.09}, "neighbours": {"N": "2 C at 1.34 Å (119° apart) and 1 Fe at 2.14 Å", "H1, H4 and H5": "1 C at 1.08 Å", "H2": "1 O at 1.00 Å, facing 1 O at 1.65 Å (O–H···O 176°)", "H3": "1 O at 0.98 Å, facing 1 O at 1.76 Å (O–H···O 172°)", "Fe": "4 O (2 at 2.09 and 2 at 2.10 Å) and 2 N at 2.14 Å [FeO₄N₂ octahedron, angles 86 to 94°]", "C1 and C4": "1 H at 1.08 Å, 1 N at 1.34 Å and 1 C at 1.38 to 1.39 Å (N–C–C 122 to 123°)", "C2": "2 O at 1.26 Å (124° apart) and 1 C at 1.50 Å", "C3": "3 C (2 at 1.39 and 1 at 1.50 Å)", "C5": "1 H at 1.08 Å and 2 C at 1.39 Å (C–C–C 118°)", "C6": "2 C at 1.38 and 1.39 Å (120° apart) and 1 Br at 1.89 Å", "O1": "1 C at 1.26 Å and 1 Fe at 2.10 Å (C–O–Fe 149°)", "O2": "2 H at 0.98 and 1.00 Å (108° apart) and 1 Fe at 2.09 Å", "O3": "1 C at 1.26 Å", "Br": "1 C at 1.89 Å"}, "lowest_mixture_of_other_formulas": [{"formula": "NH4Br", "space_group": "P-43m", "share_of_atoms": 0.364, "formation_energy_eV_per_atom": -0.6, "structure_is_from": "the Materials Project"}, {"formula": "C", "share_of_atoms": 0.311}, {"formula": "CO2", "space_group": "Pa-3", "share_of_atoms": 0.159, "formation_energy_eV_per_atom": -1.384, "structure_is_from": "the Materials Project"}, {"formula": "H2O", "space_group": "R-3", "share_of_atoms": 0.091, "formation_energy_eV_per_atom": -1.067, "structure_is_from": "the Materials Project"}, {"formula": "Fe2O3", "space_group": "R-3c", "share_of_atoms": 0.076, "formation_energy_eV_per_atom": -1.735, "structure_is_from": "the Materials Project"}], "energy_above_that_mixture_meV_per_atom": 238}, "structure": {"cell": {"a": 10.179, "b": 9.935, "c": 6.927, "beta": 96.14}, "sites": [["N", "4e", 0.1485, 0.1502, 0.9843], ["H", "4e", 0.0139, 0.2068, 0.3736], ["H", "4e", 0.1611, 0.7296, 0.4607], ["H", "4e", 0.1687, 0.6243, 0.2877], ["H", "4e", 0.2994, 0.0204, 0.0851], ["H", "4e", 0.3947, 0.057, 0.6017], ["Fe", "2a", 0, 0, 0], ["C", "4e", 0.1138, 0.2227, 0.4398], ["C", "4e", 0.1533, 0.5262, 0.9328], ["C", "4e", 0.1989, 0.1146, 0.4796], ["C", "4e", 0.2735, 0.125, 0.0575], ["C", "4e", 0.3268, 0.1393, 0.5655], ["C", "4e", 0.3642, 0.2278, 0.0976], ["O", "4e", 0.0696, 0.5459, 0.7881], ["O", "4e", 0.1407, 0.6355, 0.4178], ["O", "4e", 0.2016, 0.6186, 0.0438], ["Br", "4e", 0.4623, 0.6838, 0.2976]], "relaxed_in": "r²SCAN+rVV10", "before_relaxation": {"source": "a measured one from the Crystallography Open Database", "space_group": "P2_1/c", "cell": {"a": 10.381, "b": 10.069, "c": 7.112, "beta": 98.28}, "sites": [["N", "4e", 0.1501, 0.1551, 0.9901], ["H", "4e", 0.029, 0.2037, 0.3853], ["H", "4e", 0.1265, 0.7123, 0.4548], ["H", "4e", 0.1395, 0.6326, 0.2973], ["H", "4e", 0.3008, 0.0426, 0.0938], ["H", "4e", 0.384, 0.0656, 0.6018], ["Fe", "2a", 0, 0, 0], ["C", "4e", 0.1153, 0.2202, 0.4454], ["C", "4e", 0.1528, 0.5268, 0.9335], ["C", "4e", 0.1993, 0.1136, 0.4826], ["C", "4e", 0.2739, 0.1315, 0.0662], ["C", "4e", 0.3251, 0.1368, 0.5686], ["C", "4e", 0.3628, 0.2322, 0.1052], ["O", "4e", 0.0713, 0.5434, 0.7873], ["O", "4e", 0.1419, 0.6329, 0.4189], ["O", "4e", 0.1988, 0.6167, 0.0438], ["Br", "4e", 0.4644, 0.6906, 0.2864]]}}, "measured": ["Measured at an unlisted temperature: a = 10.381 Å, b = 10.069 Å, c = 7.112 Å and β = 98.28° (Li et al., Journal of Solid State Chemistry, 2015; COD 1562038). The relaxed volume is 5.3% smaller. In the measured cell, the relaxed fractional coordinates put every atom but H within 0.11 Å of its measured place, and every H within 0.40 Å. A measured place of H is often rough, above all where it was found with X-rays, which hardly see H and put it too near the atom that it is bonded to."], "notes_on_the_results": {"notes": ["DFT reaches this structure both by itself and after a learned potential has taken the relaxation's first steps. No distortion of lower symmetry was looked for, except any that an order of spins or orbitals brings, so the crystal may be unstable against one.", "Another state ties with parallel spins, which are shown by convention.", "Its volume ends 5% smaller than in the measured structure from which it began. The calculation leaves out thermal and zero-point expansion.", "The strongest bonds, judged by their lengths, form layers, and the shortest contact between those is H–Br at 2.80 Å. Between atoms other than H it is O–Br at 3.09 Å.", "The formation energy is relative to N₂ molecules, H₂ molecules, ferromagnetic bcc Fe, graphite, O₂ molecules and solid Br₂.", "The magnetic order is undecided, since the lowest states are too close to rank with confidence.", "The band gap is direct, at a point near k = (0.39, 0, −0.12). Both edges of the gap belong to the minority spin. The valence bands are as high at the zone-boundary point k = (0.5, 0, 0), to within 0.01 eV. Here k is in the reciprocal axes of the conventional cell."]}, "run_times": {"relaxation_and_ground_state": ["The learned potential PET-OMat, first guess at the structure, which DFT may not use (66 atoms): 17 s on 4 vCPUs (Intel Xeon).", "r²SCAN+rVV10 single point, 15 runs: from 14 s (66 atoms, 36 k-points, light settings) to 67 s (132 atoms, 18 k-points, spin-polarised, light settings) on 16 vCPUs (AMD EPYC), summing to 9.3 min.", "r²SCAN+rVV10 relaxation, 6 runs (spin-polarised): from 32 s (66 atoms, 36 k-points, 2 steps) to 93 s (132 atoms, 30 k-points, 2 steps) on 16 vCPUs (AMD EPYC), summing to 6.0 min.", "r²SCAN+rVV10 single point with band energies, 3 runs (66 atoms, 60 k-points, spin-polarised): from 39 s (bands at 11 k-points) to 92 s (bands at 95 k-points) on 16 vCPUs (AMD EPYC), summing to 3.3 min.", "Together these used 5.0 vCPU-hours."]}}